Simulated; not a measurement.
{"formula": "Cu2CdSnSe3S", "space_group": "Cm", "property": "Seebeck coefficient against doping and temperature", "of": {"carriers": "electrons"}, "method": {"name": "Boltzmann equation at a constant relaxation time, on HSE06's bands with spin–orbit coupling, as our own script fitted them to its levels and r²SCAN's", "program": "The DFT code and BoltzTraP2 26.3.1", "known_error": "In our tests on five undoped semimetals at 300 K, it had the wrong sign in two, and missed the measured coefficients by 8 to 79 μV/K, while it gave another, Fe₂VAl, a false gap of about 1 eV. In later tests with the DFT code on ScAs and WSi₂, whose bands overlap by over 1 eV, it had the right signs, and missed their small coefficients by up to 7 μV/K. In our tests on 16 doped crystals with gaps under 1 eV in r²SCAN, it missed 66 measured coefficients by 20 μV/K in the median, and nine in ten by under 70."}, "notes": ["BoltzTraP2 interpolated the bands from 348 k-points that symmetry leaves distinct, and misses further points near the edges by about 5 meV.", "Each mass is that of one parabolic band with as many electrons and the same conductivity or Seebeck coefficient. Those are of the electrons alone, and count the undoped crystal's own among them.", "The values without an axis are for grains of all orientations side by side. In so low a symmetry the axes are the conductivity's principal ones, which are found anew at each doping and temperature.", "While one sign of carrier conducts, the coefficient depends on how the relaxation time changes with energy, and not on its length. The second set of values has scattering in proportion to the density of states, which in doped crystals missed measurements by more, nearly always falling short, and sometimes had the wrong sign.", "Doping only moves the Fermi level in the static crystal's bands, which is crude at 10²¹ per cm³. Phonon drag and polarons are left out, and whether the crystal can be so doped or so heated isn't calculated.", "The remaining notes are on the crystal's structure and ground state.", "r²SCAN puts Cu's and Ag's filled d levels too high, so such a compound's gap is typically 0.6 to 1.1 eV too narrow, and can close."], "caution": "Some of these results are doubtful; see the notes after them.", "structure": {"cell": {"a": 8.172, "b": 8.185, "c": 6.962, "beta": 125.59}, "sites": [["Cu", "4b", 0, 0.2357, 0], ["Cd", "2a", 0.4854, 0, 0.4789], ["Sn", "2a", 0.9977, 0, 0.4849], ["Se", "2a", 0.6104, 0, 0.2018], ["Se", "4b", 0.1355, 0.2452, 0.7686], ["S", "2a", 0.0995, 0, 0.2129]], "relaxed_in": "r²SCAN", "starting_structure": "a calculated one from the Open Quantum Materials Database"}, "values": {"net_doping_per_cm3": [1e+18, 1e+19, 1e+20, 1e+21], "seebeck_coefficient_microvolt_per_K": {"300 K": [-212, -71, -23, null], "600 K": [-303, -133, -50, null], "900 K": [-339, -184, -82, null]}, "seebeck_coefficient_with_scattering_by_density_of_states_microvolt_per_K": {"300 K": [-161, -32, 2, null], "600 K": [-240, -74, 5, null], "900 K": [-285, -112, 2, null]}, "seebeck_coefficient_by_axis_microvolt_per_K": {"best conducting": {"300 K": [-210, -70, -23, null], "600 K": [-301, -131, -49, null], "900 K": [-339, -182, -78, null]}, "second": {"300 K": [-212, -71, -23, null], "600 K": [-303, -134, -50, null], "900 K": [-335, -186, -84, null]}, "third": {"300 K": [-213, -72, -23, null], "600 K": [-305, -133, -50, null], "900 K": [-342, -184, -84, null]}}, "conductivity_over_relaxation_time_1e18_per_ohm_m_s": {"300 K": [0.24, 2.0, 12, null], "600 K": [0.21, 1.9, 11, null], "900 K": [0.2, 1.7, 11, null]}, "conductivity_over_relaxation_time_by_axis_1e18_per_ohm_m_s": {"best conducting": {"300 K": [0.27, 2.2, 12, null], "600 K": [0.23, 2.0, 12, null], "900 K": [0.22, 1.8, 11, null]}, "second": {"300 K": [0.23, 1.9, 11, null], "600 K": [0.2, 1.8, 11, null], "900 K": [0.2, 1.6, 10, null]}, "third": {"300 K": [0.23, 1.9, 11, null], "600 K": [0.2, 1.8, 11, null], "900 K": [0.19, 1.6, 10, null]}}, "undoped_seebeck_coefficient_microvolt_per_K": {"600 K": -414, "900 K": -261}, "undoped_seebeck_coefficient_with_scattering_by_density_of_states_microvolt_per_K": {"600 K": -594, "900 K": -386}, "undoped_seebeck_coefficient_by_axis_microvolt_per_K": {"best conducting": {"600 K": -428, "900 K": -277}, "second": {"600 K": -373, "900 K": -230}, "third": {"600 K": -440, "900 K": -275}}, "undoped_conductivity_over_relaxation_time_1e18_per_ohm_m_s": {"600 K": 0.0036, "900 K": 0.069}, "undoped_conductivity_over_relaxation_time_by_axis_1e18_per_ohm_m_s": {"best conducting": {"600 K": 0.0039, "900 K": 0.074}, "second": {"600 K": 0.0036, "900 K": 0.068}, "third": {"600 K": 0.0034, "900 K": 0.065}}, "undoped_carriers_of_each_sign_per_cm3": {"600 K": 1.4e+16, "900 K": 3.1e+17}, "fermi_level_above_the_conduction_band_bottom_eV": {"300 K": [0.01, 0.14, 0.47, null], "600 K": [-0.05, 0.12, 0.46, null], "900 K": [-0.13, 0.08, 0.43, null]}, "conductivity_mass_in_electron_masses": {"300 K": [0.12, 0.14, 0.24, null], "600 K": [0.13, 0.15, 0.25, null], "900 K": [0.15, 0.17, 0.27, null]}, "seebeck_mass_in_electron_masses": {"300 K": [0.11, 0.11, 0.16, null], "600 K": [0.11, 0.12, 0.18, null], "900 K": [0.12, 0.13, 0.2, null]}, "highest_power_factor_over_relaxation_time_1e10_W_per_m_K2_s": {"300 K": 1.2, "600 K": 3.3, "900 K": 8.2}, "doping_at_that_power_factor_per_cm3": {"300 K": 3e+18, "600 K": 1e+19, "900 K": 1e+20}, "seebeck_coefficient_at_that_power_factor_microvolt_per_K": {"300 K": -140, "600 K": -135, "900 K": -78}, "with_a_coefficient_of_at_least_100_microvolt_per_K": {"highest_power_factor_over_relaxation_time_1e10_W_per_m_K2_s": {"900 K": 6.4}, "doping_at_that_power_factor_per_cm3": {"900 K": 5e+19}, "seebeck_coefficient_at_that_power_factor_microvolt_per_K": {"900 K": -100}}, "gap_of_these_bands_eV": 0.71}, "ground_state": {"method": "r²SCAN", "program": "dft", "energy_above_hull_meV_per_atom": 13, "magnetic_order": "none"}, "notes_on_the_results": {"notes": ["The bands are r²SCAN's, corrected by a fit to HSE06's own levels at 54 k-points. Near the edges the fit misses a point that is left out of it by about 13 meV, on average.", "The bands have a gap of 0.71 eV, against a gap of 0.05 eV in r²SCAN with spin–orbit coupling. HSE06 was made self-consistent on a thin k-mesh, which can widen a narrow gap by about 0.05 eV.", "Within 0.3 eV of their bottom, the conduction bands have minima at Γ (one valley). Near the valence band's top the fit misses one of HSE06's own levels by 53 meV.", "The undoped crystal's own electrons and holes change the coefficient by 10 μV/K or more up to 10¹⁸ per cm³ at 900 K, and the second set's often at heavier doping and lower temperature too. Those values hang on the gap, and on giving electrons and holes the same relaxation time.", "The undoped values hang on the gap, and the coefficient above all on the assumption that electrons and holes have the same relaxation time. At 600 K they hold only for a perfect crystal, since a real one's defects can outnumber so few carriers. At 300 K the gap is too wide for the sums to give them.", "A null Seebeck coefficient at one doping is where the Fermi level would lie over 0.5 eV beyond the gap, which wasn't calculated.", "The highest power factor is sought among the dopings of 10¹⁷ to 10²¹ per cm³ that give the coefficient the carriers' own sign, and leave the Fermi level within 0.5 eV of the gap. At 900 K it is still rising at one of those limits. At 900 K its coefficient is under 100 μV/K in size, so the carriers' own conduction of heat would leave a poor thermoelectric."]}, "run_times": {"this_property": ["r²SCAN+SOC single point with band energies, 7 runs (8 atoms, 245 k-points): from 36 s (bands at 8 k-points) to 78 s (bands at 96 k-points) on 16 vCPUs (AMD EPYC), summing to 6.9 min.", "Gaussian-process model of a hybrid's correction to the bands, 4 runs: 2 to 3 s each on 4 vCPUs (Intel Xeon), summing to 9 s.", "HSE06+SOC single point with band energies, 3 runs (8 atoms, 16 k-points, light settings): from 3.2 min (bands at 14 k-points) to 4.2 min (bands at 18 k-points) on 16 vCPUs (AMD EPYC), summing to 11 min.", "BoltzTraP2, band interpolation and Boltzmann transport (8 atoms, 10 bands, 348 irreducible k-points): 18 s on 4 vCPUs (Intel Xeon).", "BoltzTraP2, band interpolation and search for valleys (8 atoms, 10 bands, 348 irreducible k-points): 16 s on 4 vCPUs (Intel Xeon).", "Together these used 4.8 vCPU-hours."]}}